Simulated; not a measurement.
{"formula": "Bi2O3", "space_group": "Pccn", "property": "point defect", "of": {"defect": "C on O's site", "site": ["O", "8e", 0.1256, 0.0575, 0.8343]}, "method": {"name": "HSE06 supercell at one k-point, with the atoms held where r²SCAN left them after a search in PBEsol, and corrected for its size", "program": "VASP 6.6.1, with our DFT code for the band gap and the permittivities, and pydefect 0.10.1 for the correction", "known_error": "Only two deep acceptors' levels were checked, which were 0.06 and 0.13 eV deeper than measured."}, "notes": ["In such a compound of Bi, HSE06's gap may be too wide as well as too narrow, and the levels' depths err with it."], "caution": "Some of these results are doubtful; see the notes after them.", "values": {"host_band_gap_eV": 3.27, "stable_charges": [4, -2], "further_charges_may_be_stable": true, "transition_levels": [{"charges": "+4/-2", "above_valence_band_eV": 2.51, "below_conduction_band_eV": 0.76}]}, "structure": {"cell": {"a": 5.118, "b": 12.689, "c": 5.602}, "sites": [["Bi", "8e", 0.0418, 0.1261, 0.1823], ["O", "4c", 0.25, 0.25, 0.4902], ["O", "8e", 0.1256, 0.0575, 0.8343]], "relaxed_in": "r²SCAN", "starting_structure": "a measured one from the Crystallography Open Database"}, "ground_state": {"method": "r²SCAN", "program": "our DFT code", "energy_above_hull_meV_per_atom": 0, "magnetic_order": "none"}, "notes_on_the_results": {"notes": ["Charges from +4 to −2 were calculated, in a supercell of 80 atoms whose images lie 11.2 Å apart. There, at one mean-value k-point, away from Γ, VASP relaxed 21 defect structures with PBEsol, and then, with r²SCAN, the best at each charge that the defect held. A relaxation stops, often at its first step in the second functional, once it is predicted to gain under 4 meV more in the first or 8 meV in the second, and that gain is counted. One that runs out of steps may have up to 50 meV left. The size correction (after Kumagai and Oba) uses a static permittivity of 15 to 63 by axis. Of two sites it is on the one that is lowest at a charge of −2, by 0.64 eV in PBEsol. Its other charges were started only there, and on another site its levels may differ.", "VASP then ran HSE06 on seven of the defect's structures and on the perfect cell, with the atoms held. Those are the states that were stable in r²SCAN or might become so, and the hybrid hasn't tested any other charge. The valence-band top is the perfect cell's highest level, moved by r²SCAN's step from its k-point to the true top, and the gap of 3.3 eV is HSE06's by our DFT code. These values leave out spin–orbit coupling, which narrows the ground state's gap by 0.09 eV.", "As the Fermi level rises through the gap, the defect's charge goes from +4 to −2. (+4/−2) lies 2.51 eV above the valence-band top and 0.76 eV below the conduction-band bottom. It takes more than one electron at once (negative U), and there the charge +3 lies 0.09 eV higher, +2 lies 0.32 eV higher, +1 lies 0.17 eV higher, 0 lies 0.39 eV higher and −1 lies 0.38 eV higher.", "Counting from the valence-band top, the study from r²SCAN's energies, in the same gap, has (+4/−2) at 2.39 eV.", "At a charge of −2, it has 3 Bi at 2.19 to 2.25 Å, where O had 3 Bi at 2.09 to 2.48 Å, and lies 0.4 Å off the site. At a charge of +4, it has 2 O at 1.28 Å, where O had 3 Bi at 2.09 to 2.48 Å (of which 3 Bi are now 2.36 to 3.92 Å away), and lies 1.4 Å off the site, and 2 O atoms have moved 1.3 to 1.4 Å towards the defect's site.", "At a charge of +4, HSE06 leaves a force of 1.6 eV/Å, net of any in the perfect cell, on an atom, so that state might gain up to some tenths of an eV by relaxing.", "No charge more positive than +4 was calculated, though it may reach one, so a level may be missing. Only the nearest neighbours are listed, so longer bonds may be left out.", "Another form of this crystal is 3 meV per atom lower, so this one may be unstable to a distortion that this supercell can't hold.", "The remaining notes are on the crystal's structure and ground state.", "Without spin–orbit coupling, a wide gap in r²SCAN of an oxide of Bi is typically within about 10% of the measured edge of absorption."]}, "run_times": {"this_property": ["Our DFT code, r²SCAN single point (20 atoms, 24 k-points): 14 s on 4 vCPUs (AMD EPYC).", "Our DFT code, HSE06 single point (20 atoms, 24 k-points): 51 s on 16 vCPUs (AMD EPYC).", "Our DFT code, r²SCAN single point with band energies (20 atoms, 64 k-points, bands at 4 k-points): 18 s on 4 vCPUs (AMD EPYC).", "Our DFT code, r²SCAN DFPT Γ-point phonons, permittivity and Born charges with their ground state (20 atoms, 48 k-points, further k-points of its own for the field's response): 1.7 min on 16 vCPUs (AMD EPYC).", "Our DFT code, r²SCAN DFPT Γ-point phonons with their ground state (20 atoms, 168 k-points): 2.4 min on 16 vCPUs (AMD EPYC).", "pydefect, finite-size charge corrections, 30 runs: 2 to 4 s each on 4 vCPUs, summing to 76 s.", "Its runs, timed or not, include those on the perfect crystal, and the semilocal search for the defect's structures."]}}